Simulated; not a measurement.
{"series": "Exchange of Cp in MoCp(CO)3Z with H2, in the gas", "what_changes": "the ligand Z, which stays", "about": "These values are gathered from the members' own records, and the series may have further members that aren't given here. A pair of members is compared in the methods that have both. The methods disagree on it if two put it in opposite orders, each by more than any stated margin, and it's otherwise too close to tell if one is within that margin. Signs are counted likewise. A percentage is null where the mean size is within the margin. Agreement between methods doesn't show that they're right.", "quantities": [{"quantity": "the reaction's enthalpy at 298 K, in kJ/mol", "methods_and_checks": ["Single points, in Gaussian bases, on PBE0-D3(BJ) structures, with shared vibrational and spin–orbit terms. CCSD(T) is in a triple-zeta basis, with MP2's correction to quadruple zeta. A member may never have been made. The check that follows covers only the members that are marked as within it. On 30 measured exchange enthalpies (nearly all the mean, per ligand, of replacing all of a centre's halides, methyls or hydrides with HF or water), ωB97M-V is off by a mean of 5 kJ/mol (11%), and passes the marks that were set beforehand."]}, {"quantity": "the saddle point's enthalpy over the separate reactants at 298 K, in kJ/mol", "methods_and_checks": ["Single points, in Gaussian bases, on PBE0-D3(BJ) structures, with shared vibrational and spin–orbit terms. CCSD(T) is in a triple-zeta basis, with MP2's correction to quadruple zeta. A member may never have been made. The check that follows covers only the members that are marked as within it. A check on 9 measured activation energies (of β-hydride elimination from alkyls of B, Al and Ga, and of the decay of SiH4, Si2H6 and GeH4) missed its marks, as only 5 gave a saddle in PBE0. With ωB97M-V added for such saddles, 9 of the same cases give one, and ωB97M-V is off by a mean of 10 kJ/mol (6.3%), and most on Si2H6, whose saddle lies under its products. Its changes between like molecules are 83% off, and too few are clear for a verdict. Any complex of the two reactants isn't calculated here. Where a Lewis acid meets a base such as NH3 or H2O, the barrier from their complex can be higher by 100 kJ/mol or more."], "members": [{"member": "MoCpH(CO)3 (Z = H)", "note": "In enthalpy the saddle lies below the separate products, so parting those takes more than this barrier. Oxidative addition followed by reductive elimination, a common path on a centre with d electrons to spare, wasn't searched.", "ωB97M-V": 258.7, "PBE0-D3(BJ)": 239.4, "r²SCAN-D4": 235.1, "ωB97M(2)": 269.0, "CCSD(T)": 262.6}, {"member": "MoCpMe(CO)3 (Z = Me)", "note": "Oxidative addition followed by reductive elimination, a common path on a centre with d electrons to spare, wasn't searched.", "ωB97M-V": 250.6, "PBE0-D3(BJ)": 231.4, "r²SCAN-D4": 227.7, "ωB97M(2)": 260.1, "CCSD(T)": 254.3}, {"member": "MoCpEt(CO)3 (Z = Et)", "note": "Oxidative addition followed by reductive elimination, a common path on a centre with d electrons to spare, wasn't searched.", "ωB97M-V": 248.3, "PBE0-D3(BJ)": 219.6, "r²SCAN-D4": 214.9, "ωB97M(2)": 253.9, "CCSD(T)": 250.7}], "agreement": {"margin": 4.0, "all methods": {"on_each_member's_sign": {"agree": 3, "disagree": 0}, "on_each_pair's_order": {"agree": 2, "disagree": 0, "too_close_to_tell": 1}}, "PBE0-D3(BJ) against ωB97M-V": {"on_each_member's_sign": {"agree": 3, "disagree": 0}, "on_each_pair's_order": {"agree": 2, "disagree": 0, "too_close_to_tell": 1}, "mean_difference": -22.4, "mean_absolute_difference_as_percent_of_the_mean_size": 8.9, "mean_absolute_difference_in_changes_between_members_as_percent_of_their_mean_size": 91.3}, "r²SCAN-D4 against ωB97M-V": {"on_each_member's_sign": {"agree": 3, "disagree": 0}, "on_each_pair's_order": {"agree": 2, "disagree": 0, "too_close_to_tell": 1}, "mean_difference": -26.6, "mean_absolute_difference_as_percent_of_the_mean_size": 10.5, "mean_absolute_difference_in_changes_between_members_as_percent_of_their_mean_size": 101.0}, "ωB97M(2) against ωB97M-V": {"on_each_member's_sign": {"agree": 3, "disagree": 0}, "on_each_pair's_order": {"agree": 2, "disagree": 0, "too_close_to_tell": 1}, "mean_difference": 8.47, "mean_absolute_difference_as_percent_of_the_mean_size": 3.4, "mean_absolute_difference_in_changes_between_members_as_percent_of_their_mean_size": 45.2}, "CCSD(T) against ωB97M-V": {"on_each_member's_sign": {"agree": 3, "disagree": 0}, "on_each_pair's_order": {"agree": 2, "disagree": 0, "too_close_to_tell": 1}, "mean_difference": 3.33, "mean_absolute_difference_as_percent_of_the_mean_size": 1.3, "mean_absolute_difference_in_changes_between_members_as_percent_of_their_mean_size": 14.4}}}]}